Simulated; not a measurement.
{"formula": "(NH4)2Cu2P6O18·8H2O", "space_group": "P-1", "property": "magnetic ground state among collinear orders", "method": {"name": "r²SCAN+rVV10", "program": "dft", "known_error": "On insulators without a U in our tests, it told rightly whether a magnet has a net moment or is an antiferromagnet in 124 of 135, missed measured ordered moments by 0.4 μB on average, and gave an order to 9 of 22 that really have none. Its competing phases and elements may have used any of our builds. Put on one zero, their energies agreed within 0.13 meV per atom in nine of ten, but about one magnetic run in fifty ended in another state."}, "notes": ["The formula unit of a net moment is NH₁₂CuP₃O₁₃.", "The moments are spins alone, and a site's is that within a sphere whose radius is about 0.4 of its atom's shortest bond.", "A label such as Cu1 counts that element's sites, in the structure's order.", "r²SCAN binds monovalent Cu in oxides too weakly against divalent Cu and the metal, by about 0.1 eV for each Cu atom in our test against measurement. So it makes Cu₂O unstable against CuO and Cu, though the real one is stable.", "Without a U, the gap in r²SCAN+rVV10 of a compound with moments on an open d shell can be several times too narrow."], "caution": "Some of these results are doubtful; see the notes after them.", "values": {"magnetic_order": "ferromagnetic", "kind_of_order_is_decided_in_this_method": false, "net_moment_μB_per_formula_unit": 1.0, "magnetisation_T": 0.043, "site_moments_μB": {"Cu1": 0.75, "Cu2": 0.75, "O6": 0.03}}, "structure": {"cell": {"a": 7.33, "b": 9.427, "c": 9.673, "alpha": 61.22, "beta": 68.12, "gamma": 79.68}, "sites": [["N", "2i", 0.1947, 0.1614, 0.32], ["H", "2i", -0.0407, 0.3527, 0.5512], ["H", "2i", 0.1218, 0.1596, 0.6795], ["H", "2i", 0.1568, 0.9687, 0.7322], ["H", "2i", 0.0498, 0.1446, 0.3401], ["H", "2i", 0.1774, 0.4116, 0.4953], ["H", "2i", 0.1663, 0.6193, 0.0951], ["H", "2i", 0.1958, 0.234, 0.3719], ["H", "2i", 0.2619, 0.0531, 0.3706], ["H", "2i", 0.2878, 0.584, 0.213], ["H", "2i", 0.2665, 0.2193, 0.1925], ["H", "2i", 0.3011, 0.9311, 0.1148], ["H", "2i", 0.368, 0.9815, 0.9217], ["Cu", "1a", 0, 0, 0], ["Cu", "1e", 0.5, 0.5, 0], ["P", "2i", 0.2184, 0.3619, 0.8758], ["P", "2i", 0.3177, 0.7045, 0.6922], ["P", "2i", 0.4426, 0.7248, 0.3556], ["O", "2i", 0.0269, 0.2765, 0.9576], ["O", "2i", 0.1395, 0.052, 0.77], ["O", "2i", 0.0985, 0.3216, 0.5259], ["O", "2i", 0.1716, 0.5531, 0.7862], ["O", "2i", 0.1989, 0.8546, 0.6361], ["O", "2i", 0.2597, 0.5418, 0.1481], ["O", "2i", 0.2603, 0.9325, 0.0281], ["O", "2i", 0.293, 0.6157, 0.3838], ["O", "2i", 0.3396, 0.3326, 0.7153], ["O", "2i", 0.3497, 0.3295, 0.9741], ["O", "2i", 0.4188, 0.9021, 0.2536], ["O", "2i", 0.4394, 0.6851, 0.7936], ["O", "2i", 0.4627, 0.6874, 0.5295]], "relaxed_in": "r²SCAN+rVV10", "starting_structure": "a measured one from the Crystallography Open Database"}, "ground_state": {"method": "r²SCAN+rVV10", "program": "dft", "energy_above_hull_meV_per_atom": 20}, "notes_on_the_results": {"notes": ["The lowest orders that were compared lie within 1 meV per magnetic atom of each other, so in this method the crystal would order only below about 10 K, if at all, unless other pairs of spins couple more strongly.", "The crystal's relaxation moved far from the starting structure.", "The magnetic order is undecided, since the lowest states are too close to rank with confidence. One of them has opposed spins and no net moment, and the values are for another.", "This is the lowest state found from 11 collinear starts. With the full k-points, and relaxed only where that promised a gain, the best other state, in which the share of pairs that are opposed is all of Cu1–Cu2 at 5.43 Å, all at 6.47 Å, none of Cu1–Cu1 at 7.33 Å and all of Cu1–Cu2 at 8.07 Å, lies within 0.1 meV per Cu of it."]}}